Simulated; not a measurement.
{"formula": "Y3RuO6", "space_group": "R-3", "property": "Bader charges", "method": {"name": "r²SCAN, with Bader's analysis of the density", "program": "our DFT code", "known_error": "In our tests on over 100 crystals, our DFT code's and VASP's mean charges of an element differed by 0.01 e in the median, and by about 0.3 e at most, in perchlorates, where our DFT code's match a calculation with all the electrons."}, "notes": ["Sites are numbered by element in the order of the structure's list, and are given only where an element's atoms differ by 0.05 e or more.", "A Bader charge is not an oxidation state: in a salt it's usually smaller, and in an alloy it also counts how the atoms share the space.", "Our own script averages the atoms' charges, and gives any maximum of the density on a bond between two like atoms of a non-metal or metalloid to those atoms.", "The remaining notes are on the crystal's structure and ground state.", "r²SCAN can choose the wrong magnetic order, or give one to a crystal that really has none."], "caution": "The crystal's structure or ground state is in some doubt; see the notes after the results.", "values": {"mean_charges_e": {"Y": 2.2, "Ru": 1.42, "O": -1.34}, "charges_of_unlike_sites_e": {"Ru1": 0.97, "Ru2": 1.87, "O1": -1.37, "O2": -1.3}, "mean_basin_volumes_Å3": {"Y": 12.3, "Ru": 12.7, "O": 13.4}}, "structure": {"cell": {"a": 9.752, "c": 9.482}, "sites": [["Y", "18f", 0.0478, 0.2676, 0.1671], ["Ru", "3a", 0, 0, 0], ["Ru", "3b", 0, 0, 0.5], ["O", "18f", 0.032, 0.209, 0.9034], ["O", "18f", 0.0433, 0.2003, 0.3961]], "relaxed_in": "r²SCAN", "starting_structure": "a calculated one from the Alexandria database"}, "ground_state": {"method": "r²SCAN", "program": "our DFT code", "energy_above_hull_meV_per_atom": 61, "magnetic_order": "ferromagnetic", "kind_of_order_is_decided_in_this_method": false}, "notes_on_the_results": {"notes": ["The remaining notes are on the crystal's structure and ground state.", "The magnetic order is undecided, since the lowest states are too close to rank with confidence.", "The gap depends on the order: in r²SCAN and on the same k-points, another state, with opposed spins and no net moment, has a gap that is 0.08 eV wider.", "Without a U, the gap in r²SCAN of a compound with moments on an open d shell can be several times too narrow.", "The ground state leaves out spin–orbit coupling, which is strong on Ru, and can change or remove the moments, and with them the order and any gap."]}, "run_times": {"this_property": ["Our DFT code, r²SCAN single point with Bader charges (20 atoms, 160 k-points, spin-polarised): 18 s on 16 vCPUs (AMD EPYC)."]}}